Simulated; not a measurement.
{"formula": "CoNiP6", "space_group": "C2/m", "property": "Bader charges", "method": {"name": "r²SCAN, with Bader's analysis of the density", "program": "our DFT code", "known_error": "In our tests on over 100 crystals, our DFT code's and VASP's mean charges of an element differed by 0.01 e in the median, and by about 0.3 e at most, in perchlorates, where our DFT code's match a calculation with all the electrons."}, "notes": ["A Bader charge is not an oxidation state: in a salt it's usually smaller, and in an alloy it also counts how the atoms share the space.", "Our own script averages the atoms' charges, and gives any maximum of the density on a bond between two like atoms of a non-metal or metalloid to those atoms.", "Electrons between the atoms, as in an electride, count as an atom's unless the density has a maximum there.", "The remaining notes are on the crystal's structure and ground state.", "r²SCAN puts the magnetic metals Cr, Fe and Co too low in energy beside many of their compounds, so one that has been made can seem unstable, most of all where that element is among its competing phases."], "values": {"mean_charges_e": {"Co": 0.21, "Ni": 0.19, "P": -0.07}, "mean_basin_volumes_Å3": {"Co": 10.4, "Ni": 10.7, "P": 15.8}}, "structure": {"cell": {"a": 10.921, "b": 7.734, "c": 7.74, "beta": 134.79}, "sites": [["Co", "4e", 0.25, 0.25, 0], ["Ni", "4f", 0.25, 0.25, 0.5], ["P", "4i", 0.1455, 0, 0.2897], ["P", "4i", 0.1509, 0, 0.0062], ["P", "8j", 0.0042, 0.3561, 0.8562], ["P", "8j", 0.1441, 0.1481, 0.6481]], "relaxed_in": "r²SCAN", "starting_structure": "a calculated one from the Alexandria database"}, "ground_state": {"method": "r²SCAN", "program": "our DFT code", "energy_above_hull_meV_per_atom": 16, "magnetic_order": "none"}, "run_times": {"this_property": ["Our DFT code, r²SCAN single point with Bader charges (16 atoms, 448 k-points): 30 s on 16 vCPUs (AMD EPYC)."]}}